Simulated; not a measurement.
{"formula": "GaAlSb2", "space_group": "P-4m2", "property": "a dopant's or impurity's charge states, levels and formation energy", "of": {"defect": "interstitial Na"}, "series": ["Guests between the atoms in GaAlSb2 (P-4m2)", "Na between the atoms in different crystals"], "results": {"r²SCAN+rVV10": {"method": {"name": "r²SCAN+rVV10 supercell at one k-point, searched from several starting structures in PBEsol, corrected for its size, and set against HSE06's band edges, with the energies of the states that are stable or nearly so from a larger supercell of 96 atoms at four k-points", "program": "VASP 6.6.1 for the supercells and the alignment of the band edges, and our DFT code for the host's permittivities, gap in HSE06 and competing phases, with our own scripts for the search, the relaxations and the size correction", "known_error": "As it's run here, against 10 measured levels of interstitials (all in Si or Ge), this method was 0.08 eV off on average, or 7% of the gap (18% at worst), where guessing mid-gap is 27% off. Any that it didn't find in the gap (2) count as at its edge. That passed our mark. The tests of the method as it's run here weren't blind: the calculation, and our rules for which values count, were refined after results on those cases had been seen, though nothing was fitted to them. Formation energies were checked only for 8 interstitial 3d metals in Si, and were 0.43 eV (16%) from measured ones on average, and mostly too low.", "formation_energies": "They are VASP's, all raised by 0.01 eV, which is our DFT code's difference from it on single points at a charge of +1, each with its own elements. That is because VASP's PAW files here are lighter."}, "values": {"host_band_gap_in_HSE06_eV": 1.09, "stable_charges": [1, 0], "transition_levels": [{"charges": "+1/0", "rests_on": "a hydrogen-like model with r²SCAN's band mass", "above_valence_band_eV": 1.08, "below_conduction_band_eV": 0.01, "kind": "shallow donor"}], "formation_energy_with_fermi_level_at_valence_band_top_eV": {"+1": 0.23, "0": 1.31}, "formation_energy_with_fermi_level_in_mid_gap_eV": 0.77, "growth_for_these_energies": {"favours_the_defect": "most", "chemical_potentials_from_elements_at_0_K_eV": {"Na": -0.78}, "in_equilibrium_with": ["solid GaSb from the Materials Project", "solid Na₂Ga₃Sb₃ from the Materials Project"]}}, "bader_charges": {"method": "Bader's partition of r²SCAN+rVV10's density in our DFT code, on VASP's structures and spins, in units of e. They are usually much smaller than formal charges.", "by_the_cell's_charge": {"+1": {"guest": 0.8, "nearest_neighbours": [{"element": "Ga", "count": 2, "mean_charge": 0.33, "in_the_perfect_crystal": 0.4}, {"element": "Al", "count": 2, "mean_charge": 1.76, "in_the_perfect_crystal": 1.84}, {"element": "Sb", "count": 6, "mean_charge": -1.15, "in_the_perfect_crystal": -1.12}]}}}, "second_code": {"method": "Our DFT code repeated the stable states in r²SCAN+rVV10 as single points on VASP's structures and spins, with its own PAW files and its own energies of the elements. It then searched each for a lower electronic state, with the spin free and the atoms held. The structures, the band edges, any change in a larger supercell and any hydrogen-like estimate are taken from the first calculation, so those aren't checked.", "formation_energy_from_the_elements_in_mid_gap": {"VASP_eV": -0.02, "dft_eV": -0.01}, "search_by_charge": {"+1": "It found no state more than 0.05 eV lower."}}}, "HSE06": {"method": {"name": "HSE06 supercell at one k-point, with the atoms relaxed from where r²SCAN+rVV10 left them after a search in PBEsol, and corrected for its size, with r²SCAN+rVV10's changes of energy in a larger supercell of 96 atoms at four k-points", "program": "Our DFT code, after the semilocal runs in VASP 6.6.1, with our own scripts for the search, the relaxations and the size correction", "known_error": "As it's run here, against 9 measured levels of interstitials (all in Si or Ge), this method was 0.13 eV off on average, or 12% of the gap (28% at worst), where guessing mid-gap is 26% off. Any that it didn't find in the gap (2) count as at its edge. That missed our pass mark, since it lacked over a fifth of the levels. It gave no value for 1 more. The tests of the method as it's run here weren't blind: the calculation, and our rules for which values count, were refined after results on those cases had been seen, though nothing was fitted to them."}, "values": {"host_band_gap_eV": 1.09, "stable_charges": [1, 0], "transition_levels": [{"charges": "+1/0", "rests_on": "a hydrogen-like model with r²SCAN's band mass", "above_valence_band_eV": 1.08, "below_conduction_band_eV": 0.01, "kind": "shallow donor"}]}}, "DD-RSH-CAM": {"method": {"name": "DD-RSH-CAM supercell at one k-point, with the atoms relaxed from where r²SCAN+rVV10 left them after a search in PBEsol, and corrected for its size, with r²SCAN+rVV10's changes of energy in a larger supercell of 96 atoms at four k-points", "program": "Our DFT code, after the semilocal runs in VASP 6.6.1, with our own scripts for the search, the relaxations and the size correction", "known_error": "As it's run here, against 9 measured levels of interstitials (all in Si or Ge), this method was 0.23 eV off on average, or 20% of the gap (54% at worst), and mostly too high, where guessing mid-gap is 26% off. Any that it didn't find in the gap (2) count as at its edge. That missed our pass mark, since it lacked over a fifth of the levels. It gave no value for 1 more. The tests of the method as it's run here weren't blind: the calculation, and our rules for which values count, were refined after results on those cases had been seen, though nothing was fitted to them."}, "values": {"host_band_gap_eV": 1.16, "stable_charges": [1, 0], "transition_levels": [{"charges": "+1/0", "rests_on": "a hydrogen-like model with r²SCAN's band mass", "above_valence_band_eV": 1.15, "below_conduction_band_eV": 0.01, "kind": "shallow donor"}]}}}, "agreement": "The functionals r²SCAN+rVV10, HSE06 and DD-RSH-CAM agree that this defect can turn positive (a donor level), and that it is stable at a charge of +1 and 0. A level counts here however deep it is, and needn't dope the crystal. The one level that can be compared is (+1/0): r²SCAN+rVV10, HSE06 and DD-RSH-CAM make it shallow by the same hydrogen-like model, and differ by under 1% of the gap. These results aren't independent: the hybrids start from r²SCAN+rVV10's structures and spins, or from each other's, and try no other charge, and r²SCAN+rVV10 takes HSE06's band edges.", "formation_energy_from_the_elements_in_mid_gap": {"about": "The guest comes from its element at 0 K, and any atom that it replaces returns to its own, so no compound limits their chemical potentials. The Fermi level is in the middle of HSE06's gap, and each method has its own lowest charge there. The elements have r²SCAN's structures and magnetic orders in each method, but for weak moments and moves worth under 0.05 eV, and any change that r²SCAN found in a larger supercell is added in each. Unless it's noted otherwise, the r²SCAN and rev-vdW-DF2 values are VASP's, shifted by our DFT code's difference from it on single points in r²SCAN. The HSE06 value comes from the same code and supercells as its levels, with no dispersion forces. The rev-vdW-DF2 value comes from single points in VASP on r²SCAN's structures and spins, at each charge within 0.5 eV of the lowest in r²SCAN. HSE06's and rev-vdW-DF2's formation energies haven't been checked against measurements.", "r²SCAN+rVV10": {"program": "VASP, shifted towards our DFT code", "charge": 1, "energy_eV": -0.01}, "HSE06": {"program": "our DFT code", "charge": 1, "energy_eV": 0.25, "by_charge_with_fermi_level_at_valence_band_top_eV": {"+1": -0.3}}, "rev-vdW-DF2": {"program": "VASP, shifted towards our DFT code", "charge": 1, "energy_eV": 0.22}, "agreement": {"on_the_sign": "too near zero to tell", "spread_eV": 0.26, "spread_as_percent_of_the_mean_size": 162}}, "explaining_quantities": {"about": "These are for the first supercell, and the charges that came out stable, except those whose energy is only an estimate. Each functional relaxes from the last one's structure, and stops once it's predicted to gain under 8 meV more (16 in r²SCAN, after its first step), so distances may be a few hundredths of an Å off its own minimum, or still the last one's. One k-point can split bonds that should be equal, by as much as 6% for a soft centre in a narrow gap, and so a splitting of that size doesn't show a real distortion. A guest's move off its site may be false too. Orbitals are Kohn–Sham ones at the supercell's one k-point, which misses the band edges, and count from that functional's own valence-band top with no correction for the cell's charge, so they aren't transition levels. The nearest atoms needn't all be bonded.", "host_band_edges_on_r²SCAN+rVV10's_structure_with_the_mean_potentials_aligned": {"r²SCAN+rVV10": {"valence_band_top_eV": 0.0, "conduction_band_bottom_eV": 0.73}, "HSE06": {"valence_band_top_eV": -0.23, "conduction_band_bottom_eV": 0.86}}, "host_static_permittivity_in_r²SCAN_principal_values": [13.6, 13.6, 13.6], "r²SCAN+rVV10": {"moments_and_shares": "within VASP's atomic spheres", "by_charge": {"+1": {"no_atom_moved_in_this_functional": true, "nearest_atoms_Å": {"Ga": [2.78, 2.79], "Al": [2.83, 2.84], "Sb": [3.06, 3.07, 3.08, 3.09, 3.09, 3.13]}, "largest_move_of_a_host_atom_Å": 0.17, "the_cell's_moment_μB": 0, "highest_filled_orbital": {"eV": -0.21, "percent_on_the_guest": 0}, "lowest_empty_orbital": {"eV": 1.35, "percent_on_the_guest": 0}}}}, "HSE06": {"moments_and_shares": "Hirshfeld's and Voronoi's, in our DFT code", "by_charge": {"+1": {"no_atom_moved_in_this_functional": true, "nearest_atoms_Å": {"Ga": [2.78, 2.79], "Al": [2.83, 2.84], "Sb": [3.06, 3.07, 3.08, 3.09, 3.09, 3.12]}, "largest_move_of_a_host_atom_Å": 0.17, "the_cell's_moment_μB": 0, "highest_filled_orbital": {"eV": -0.24, "percent_on_the_guest": 0}, "lowest_empty_orbital": {"eV": 1.73, "percent_on_the_guest": 1}}}}, "DD-RSH-CAM": {"moments_and_shares": "Hirshfeld's and Voronoi's, in our DFT code", "by_charge": {"+1": {"no_atom_moved_in_this_functional": true, "nearest_atoms_Å": {"Ga": [2.78, 2.79], "Al": [2.83, 2.84], "Sb": [3.07, 3.07, 3.08, 3.09, 3.09, 3.11]}, "largest_move_of_a_host_atom_Å": 0.17, "the_cell's_moment_μB": 0, "highest_filled_orbital": {"eV": -0.23, "percent_on_the_guest": 0}, "lowest_empty_orbital": {"eV": 1.73, "percent_on_the_guest": 2}}}}}, "structure": {"host": {"relaxed_in": "r²SCAN+rVV10", "relaxed_by": "our DFT code", "cell": {"a": 4.338, "c": 6.129}, "sites": [["Ga", "1a", 0, 0, 0], ["Al", "1c", 0.5, 0.5, 0.5], ["Sb", "2g", 0, 0.5, 0.2487]], "starting_structure": "an ordered model of a disordered alloy, made by putting other elements into a structure from the Materials Project or the Crystallography Open Database and relaxing it with the learned potential PET-OMat"}, "defect_in_r²SCAN+rVV10": {"supercell_vectors_Å": [[-4.338, -8.677, -6.129], [4.338, -8.677, 6.129], [-8.677, 4.338, 6.129]], "the_16_nearest_atoms_from_the_guest_by_charge_Å": {"+1": [["Ga", -2.29, -0.01, -1.59], ["Ga", 2.3, -0.01, -1.58], ["Al", 0.01, 2.29, 1.67], ["Al", 0.0, -2.29, 1.68], ["Sb", 0.01, 0.0, -3.06], ["Sb", -2.17, 2.17, 0.03], ["Sb", -2.18, -2.18, 0.05], ["Sb", 2.19, 2.18, 0.03], ["Sb", 2.18, -2.19, 0.04], ["Sb", 0.0, 0.0, 3.13], ["Al", -0.01, -2.19, -4.56], ["Ga", -2.14, -4.35, -1.46], ["Al", 0.0, 2.19, -4.57], ["Ga", -2.15, 4.34, -1.48], ["Ga", 2.15, 4.34, -1.5], ["Ga", 2.17, -4.36, -1.49]]}}}, "notes": {"on all the methods": ["Charges from +1 to −1 were calculated, in a supercell of 48 atoms whose images lie 11.5 Å apart. There, at one mean-value k-point, away from Γ, VASP relaxed 38 defect structures with PBEsol, and then, with r²SCAN+rVV10, the best at each charge that the defect held. A relaxation stops, often at its first step in the second functional, once it is predicted to gain under 4 meV more in the first or 8 meV in the second (16 after its first step), and that gain is counted. One that runs out of steps may have up to 50 meV left. The size correction (after Kumagai and Oba) uses a static permittivity of 13.6. Of the structures in PBEsol, 24 began from random places, at a charge of +1. An earlier best structure at each such charge was also relaxed further in PBEsol, towards a tolerance of 0.2 meV. Where PBEsol left other forms near the best there, the lowest few were relaxed in r²SCAN+rVV10 too. That stage found no clearly lower state that is counted.", "Only its likeliest places and some random ones were calculated, so a lower one may have been missed.", "A guest that takes a host atom's site, and leaves that atom between the others, can count as this defect too, but the search often misses such forms. The values aren't compared with those of the two as separate defects, which may cost less.", "Only the nearest neighbours are listed, so longer bonds may be left out.", "Every value leaves out spin–orbit coupling, which in r²SCAN+rVV10 narrows the host's gap by 0.21 eV (28%).", "The host was relaxed with its symmetry kept. On a coarser k-mesh that both codes took, VASP's gap with the supercell's PAW files differs from our DFT code's in HSE06 by +0.032 eV (+2.9%), and in DD-RSH-CAM by +0.132 eV (+11.2%). The conduction-band bottom is set by our DFT code's gap, so depths below it from VASP's cells would change by as much against VASP's own.", "DD-RSH-CAM's share of exact exchange comes from the electronic permittivity in r²SCAN, and wasn't made self-consistent. Fitted to the screening in the random-phase approximation on r²SCAN's bands, its inverse range is 1.15 Å⁻¹.", "The search can still miss a lower structure. In 91 settled defects of a random sample, twelve further random starting structures at each charge that they held lowered the least energy at some Fermi level by over 0.1 eV in 11, in r²SCAN's first supercell. The median of those falls was 0.4 eV (17% of the gap), and the largest 1.9 eV. Counting unstable charges too, 27 of 424 states fell by over 0.1 eV. This record's search had one more round than was tested there, and how often that still misses a structure wasn't measured.", "To scale any error here, 0.1 eV is 9.1% of this crystal's gap in HSE06. The tests and other runs of ours that the methods' notes cite mostly used earlier builds of the programs."], "on r²SCAN+rVV10": ["Aligned by the mean electrostatic potential, HSE06's valence-band top lies 0.23 eV below r²SCAN+rVV10's, and its conduction-band bottom 0.13 eV above r²SCAN+rVV10's, whose gap is 0.73 eV with the supercell's settings. Unless it is said below, a deep level stays put while those edges move, so its depth changes by that edge's shift.", "With r²SCAN+rVV10, VASP also relaxed the states that are stable or nearly so in a larger supercell, of 96 atoms whose images lie 15.0 Å apart, and corrected them likewise. That changed their energies by −0.01 eV at +1. In that cell they and the perfect crystal were last relaxed with four k-points in place of one, which by itself changed their energies by up to 0.01 eV. The results include those changes, while the structures are the first cell's. Any other charge takes the change of the nearest one that was repeated. Counting from the valence-band top, the first cell alone gave (+1/0) shallow, about 0.01 eV from the conduction-band bottom by a hydrogen-like model.", "The level (+1/0) is shallow: no deeper state of its electron was found by a search that began in PBEsol, and a hydrogen-like model with a calculated band mass of 0.14 free-electron masses binds it by roughly 0.01 eV.", "At a charge of +1, it has 2 Ga at 2.79 Å, 2 Al at 2.84 Å and 6 Sb at 3.06 to 3.13 Å.", "These energies put the crystal 4 meV per atom above its competing phases of other formulas, which is within the functional's error, so it is taken as level with them, which narrows the chemical potentials' range or fixes them. From its element at 0 K, whatever else that would form, it costs 0.78 eV less.", "The chemical potentials rest on energies at 0 K in r²SCAN+rVV10, by our DFT code, of the elements, the host and any competing phases, each relaxed within its symmetry and searched for lower magnetic states in small cells. Those phases were picked from lists of known and predicted crystals by earlier calculations and learned potentials' estimates, so one may have been missed. Unmeasured cells that seem to be only the host with a little of the guest weren't counted."], "on HSE06": ["Our DFT code then relaxed the perfect cell and two of the defect's structures in HSE06, on the same lattice but without dispersion forces. The perfect cell's atoms moved by up to 0.01 Å, which gained 0.00 eV, and the defect's structures were given the same moves beforehand. The valence-band top and the gap of 1.09 eV are HSE06's by our DFT code for the crystal's own cell, whose atoms were relaxed likewise, but on a k-mesh and with its symmetry kept. That hardly changed the gap.", "At each structure's end our DFT code searched for a lower electronic state, with the net spin free. The atoms were held in that search, so it can miss a state that is lower only once they have moved. For the states that count it found none more than 0.03 eV lower.", "With r²SCAN+rVV10, VASP also relaxed the states that are stable or nearly so in a larger supercell, of 96 atoms whose images lie 15.0 Å apart, and corrected them likewise. That changed their energies by −0.01 eV at +1. In that cell they and the perfect crystal were last relaxed with four k-points in place of one, which by itself changed their energies by up to 0.01 eV. HSE06 wasn't run in that cell, and its energies at those charges are given the same changes. Any other charge takes the change of the nearest one that was repeated.", "As the Fermi level rises through the gap, the defect's charge goes from +1 to 0. (+1/0) is shallow: no deeper state of its electron was found, and a hydrogen-like model with a calculated band mass of 0.14 free-electron masses binds it by roughly 0.01 eV. No negative state was found to be stable in the gap.", "Counting from the valence-band top, the study from r²SCAN+rVV10's energies, in the same gap, has (+1/0) shallow, about 0.01 eV from the conduction-band bottom by a hydrogen-like model.", "At a charge of +1, it has 2 Ga at 2.79 Å, 2 Al at 2.84 Å and 6 Sb at 3.06 to 3.12 Å.", "In HSE06 some of the charge is in a band at a charge of 0, so that state is left out.", "The defect's own relaxation in HSE06 gained 0.00 eV at +1.", "These further numbers aren't settled. A state at a charge of 0 isn't counted, since some of the charge is in a band. If it is counted, then by HSE06's own states, at +1 and 0, (+1/0) lies 0.41 eV inside the conduction band. The energy of so spread an electron depends on the cell. At its one k-point, the perfect crystal's lowest empty level lies 0.74 eV above the conduction-band bottom, and the electron gains up to 0.09 eV by exchange with itself.", "A shallow level's depth isn't the hybrid's own, since the model takes the mass and permittivity that the study in r²SCAN used."], "on DD-RSH-CAM": ["Our DFT code then relaxed the perfect cell and two of the defect's structures in DD-RSH-CAM, on the same lattice but without dispersion forces. The perfect cell's atoms moved by up to 0.02 Å, which gained 0.02 eV, and the defect's structures were given the same moves beforehand. The valence-band top and the gap of 1.16 eV are DD-RSH-CAM's by our DFT code for the crystal's own cell, whose atoms were relaxed likewise, but on a k-mesh and with its symmetry kept. That narrowed the gap by 0.01 eV. DD-RSH-CAM's share of exact exchange falls from 100% at short range to 8% at long range, which is the inverse of the crystal's electronic permittivity, and is half way between at 0.4 Å.", "At each structure's end our DFT code searched for a lower electronic state, with the net spin free. The atoms were held in that search, so it can miss a state that is lower only once they have moved. For the states that count it found none more than 0.03 eV lower.", "With r²SCAN+rVV10, VASP also relaxed the states that are stable or nearly so in a larger supercell, of 96 atoms whose images lie 15.0 Å apart, and corrected them likewise. That changed their energies by −0.01 eV at +1. In that cell they and the perfect crystal were last relaxed with four k-points in place of one, which by itself changed their energies by up to 0.01 eV. DD-RSH-CAM wasn't run in that cell, and its energies at those charges are given the same changes. Any other charge takes the change of the nearest one that was repeated.", "As the Fermi level rises through the gap, the defect's charge goes from +1 to 0. (+1/0) is shallow: no deeper state of its electron was found, and a hydrogen-like model with a calculated band mass of 0.14 free-electron masses binds it by roughly 0.01 eV. No negative state was found to be stable in the gap.", "Counting from the valence-band top, the study from r²SCAN+rVV10's energies, in HSE06's gap of 1.1 eV, has (+1/0) shallow, about 0.01 eV from the conduction-band bottom by a hydrogen-like model.", "At a charge of +1, it has 2 Ga at 2.79 Å, 2 Al at 2.84 Å and 6 Sb at 3.07 to 3.11 Å.", "In DD-RSH-CAM some of the charge is in a band at a charge of 0, so that state is left out.", "The defect's own relaxation in DD-RSH-CAM gained 0.00 eV at +1.", "These further numbers aren't settled. A state at a charge of 0 isn't counted, since some of the charge is in a band. If it is counted, then by DD-RSH-CAM's own states, at +1 and 0, (+1/0) lies 0.30 eV inside the conduction band. The energy of so spread an electron depends on the cell. At its one k-point, the perfect crystal's lowest empty level lies 0.66 eV above the conduction-band bottom, and the electron gains up to 0.14 eV by exchange with itself.", "A shallow level's depth isn't the hybrid's own, since the model takes the mass and permittivity that the study in r²SCAN used."]}, "run_times": ["HSE06 single point, with a search for lower states, in our DFT code (48 atoms): 141 s on 8 vCPUs (AMD EPYC).", "HSE06 relaxation, with a search for lower states, in our DFT code, 3 runs (48 to 49 atoms): 88 to 424 s each on 8 vCPUs (AMD EPYC, Intel Xeon).", "HSE06 band edges of the host in our DFT code (4 atoms): 7 s on 16 vCPUs (AMD EPYC).", "HSE06 relaxation of the host's own cell in our DFT code (4 atoms): 20 s on 8 vCPUs (Intel Xeon).", "HSE06 band edges of the host in our DFT code (4 atoms): 28 s on 8 vCPUs (Intel Xeon).", "DD-RSH-CAM single point, with a search for lower states, in our DFT code (48 atoms): 301 s on 8 vCPUs (Intel Xeon).", "DD-RSH-CAM relaxation, with a search for lower states, in our DFT code, 3 runs (48 to 49 atoms): 146 to 548 s each on 8 vCPUs (AMD EPYC, Intel Xeon).", "DD-RSH-CAM band edges of the host in our DFT code (4 atoms): 7 s on 16 vCPUs (AMD EPYC).", "DD-RSH-CAM relaxation of the host's own cell in our DFT code (4 atoms): 11 s on 8 vCPUs (AMD EPYC).", "DD-RSH-CAM band edges of the host in our DFT code (4 atoms): 43 s on 8 vCPUs (Intel Xeon).", "HSE06 single point of a reference in our DFT code (1 atoms): 14 s on 8 vCPUs (AMD EPYC).", "r²SCAN+rVV10 single point, with a search for lower states, in our DFT code, 2 runs (48 to 49 atoms): 32 to 35 s each on 8 vCPUs (AMD EPYC).", "r²SCAN+rVV10 single point of a reference in our DFT code (1 atoms): 8 s on 8 vCPUs (Intel Xeon)."]}